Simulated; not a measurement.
{"formula": "CuMnCr2O6", "space_group": "P1", "property": "relaxed structure and formation energy", "method": {"name": "r²SCAN+U (U = 3 eV on Cu, 1.7 eV on Mn and 1 eV on Cr)", "program": "dft", "known_error": "On oxides, oxysalts and halides of mono- and divalent Cu in our tests, each left out of the fit of its elements' energies, it missed measured formation enthalpies by 0.02 eV per atom on average. Its competing phases and elements may have used any of our builds. Put on one zero, their energies agreed within 0.13 meV per atom in nine of ten, but about one magnetic run in fifty ended in another state."}, "notes": ["A learned potential took the relaxation's first steps, and DFT finished it. No distortion of lower symmetry was looked for, except any that an order of spins or orbitals brings, so the crystal may be unstable against one.", "The hull is built from a list of measured and predicted phases of these elements, in the same method. Most of those were relaxed by a learned potential and then loosely by DFT, which in a few left the potential's cell as it was.", "The energies of the metals with a U, and of O₂, F₂ and Cl₂, each have a shift that is fitted to measured formation enthalpies.", "A label such as Cr1 counts that element's sites, in the structure's order.", "The formation energy is relative to Cu's fitted energy, Mn's fitted energy, Cr's fitted energy and O₂'s fitted energy.", "Our list of phases has no other structure of this formula, so none was compared.", "In our tests on ten oxides and oxychlorides of divalent Cu, the gap in r²SCAN with a U missed measured ones by 0.4 eV on average, and was from 1.0 too narrow to 0.4 too wide.", "r²SCAN+U can choose the wrong magnetic order, or give one to a crystal that really has none.", "Where Cu is beyond divalent, the gap and the moments can be false: r²SCAN with a U gave both to LaCuO₃, whose films are paramagnetic metals (Wang et al., arXiv:2504.07369, 2025).", "With a U, an order of the d orbitals can distort a crystal far more than it really does."], "caution": "Some of these results are doubtful; see the notes after them.", "values": {"formation_energy_eV_per_atom": -1.88, "energy_above_hull_meV_per_atom": 19, "band_gap_eV": 0.62, "gap_is_direct": false, "least_direct_gap_eV": 0.82, "density_g_per_cm3": 5.46, "volume_Å3_per_atom": 9.68, "magnetic_order": "ferrimagnetic", "kind_of_order_is_decided_in_this_method": true, "net_moment_μB_per_formula_unit": 8.0, "dimensions_of_bonding": 3, "is_polar": true, "nearest_neighbours_Å": {"Mn–O": 1.88, "Cu–O": 1.93, "Cr–O": 1.94}, "neighbours": {"Cu": "6 O at 1.93 to 2.26 Å [CuO₆ octahedron, uneven bonds, angles 77 to 105°]", "Mn": "6 O at 1.88 to 1.95 Å [MnO₆ octahedron, angles 81 to 100°]", "Cr1 and Cr2": "6 O at 1.94 to 2.06 Å [CrO₆ octahedron, angles 77 to 100°]", "O1, O2, O3, O4 and O5": "1 Mn at 1.88 to 1.94 Å, 2 Cr at 1.94 to 2.02 Å and 1 Cu at 2.02 to 2.26 Å", "O6": "1 Cu at 1.93 Å, 1 Mn at 1.95 Å and 2 Cr at 1.98 and 2.06 Å"}, "shortest_distances_of_other_pairs_Å": {"Mn–Cr": 2.67, "Cu–Cr": 2.76, "Cu–Mn": 3.5, "Cr–Cr": 3.55}, "lowest_mixture_of_other_formulas": [{"formula": "Cr2O3", "space_group": "R-3c", "share_of_atoms": 0.5, "formation_energy_eV_per_atom": -2.375, "structure_is_from": "the Materials Project"}, {"formula": "CuMnO3", "space_group": "P-1", "share_of_atoms": 0.5, "formation_energy_eV_per_atom": -1.424, "structure_is_from": "the Materials Project"}], "energy_above_that_mixture_meV_per_atom": 19}, "structure": {"cell": {"a": 4.926, "b": 4.991, "c": 5.307, "alpha": 91.51, "beta": 116.51, "gamma": 119.19}, "sites": [["Cu", "1a", 0, 0, 0], ["Mn", "1a", 0.973, 0.4879, 0.4631], ["Cr", "1a", 0.5799, 0.2958, 0.8715], ["Cr", "1a", 0.5915, 0.7998, 0.3891], ["O", "1a", 0.0851, 0.6755, 0.1823], ["O", "1a", 0.085, 0.8863, 0.6733], ["O", "1a", 0.4496, 0.5748, 0.6611], ["O", "1a", 0.5033, 0.4122, 0.1842], ["O", "1a", 0.7744, 0.2108, 0.6549], ["O", "1a", 0.775, 0.0923, 0.1768]], "relaxed_in": "r²SCAN+U (U = 3 eV on Cu, 1.7 eV on Mn and 1 eV on Cr)", "before_relaxation": {"source": "a calculated one from the Alexandria database", "space_group": "R3", "cell": {"a": 5.059, "c": 13.757}, "sites": [["Cu", "3a", 0, 0, 0], ["Mn", "3a", 0, 0, 0.4925], ["Cr", "3a", 0, 0, 0.2945], ["Cr", "3a", 0, 0, 0.7985], ["O", "9b", 0.0088, 0.3004, 0.3965], ["O", "9b", 0.0256, 0.6718, 0.5592]]}}, "notes_on_the_results": {"notes": ["The crystal's relaxation began in space group R3 with 10 atoms in the primitive cell, and didn't keep that symmetry.", "Through its 6 O, Cu shares a face with 1 Cr, edges with 3 Cr, and corners with 6 Mn and 3 Cr. Through its 6 O, Mn shares a face with 1 Cr, edges with 3 Cr, and corners with 6 Cu and 3 Cr. Through its 6 O, Cr1 shares a face with 1 Mn, edges with 3 Cu, and corners with 3 Mn and 6 Cr (Cr–O–Cr 130 to 139°). Through its 6 O, Cr2 shares a face with 1 Cu, edges with 3 Mn, and corners with 3 Cu and 6 Cr (Cr–O–Cr 130 to 139°).", "Occupations of the d shells' natural orbitals, out of 1 for each spin, with U = 1 eV on Cr and 3 eV on Cu and 1.7 eV on Mn: Cu, majority 1.00 × 2, 0.99 × 3 and minority 1.00, 0.99 × 2, 0.98, 0.35; Mn, majority 0.99 × 3, 0.54 × 2 and minority 0.30, 0.29, 0.12, 0.11, 0.10; Cr1, majority 0.98, 0.96 × 2, 0.33, 0.32 and minority 0.23, 0.22, 0.10, 0.08 × 2; Cr2, majority 0.97 × 2, 0.96, 0.32 × 2 and minority 0.24, 0.23, 0.10, 0.09 × 2.", "The electrons with a U may settle in several states, and this is the lowest that a search found in this cell. The orbitals with a U have less symmetry than the starting structure, and the atoms were free to follow.", "The band gap is indirect, from the zone-boundary point k = (0, 0, 0.5) to Γ. Both edges of the gap belong to the majority spin. The least direct gap within one spin lies at the zone-boundary point k = (0.5, 0, 0). Here k is in the reciprocal axes of the conventional cell."]}, "run_times": {"relaxation_and_ground_state": ["The learned potential PET-OMat, first guess at the structure, which DFT may not use (10 atoms): 8 s on 4 vCPUs (AMD EPYC).", "r²SCAN+U single point (10 atoms, 98 k-points, spin-polarised): 26 s on 4 vCPUs (AMD EPYC).", "r²SCAN+U search for the lowest filling of the orbitals, 3 runs (10 atoms, 3×3×3 k-mesh, spin-polarised, light settings): 12 s to 2.9 min each on 4 vCPUs (AMD EPYC), summing to 4.0 min.", "r²SCAN+U single point, 10 runs (10 atoms): from 10 s (60 k-points, spin-polarised, light settings) to 35 s (98 k-points, spin-polarised) on 4 vCPUs (AMD EPYC), summing to 3.8 min.", "r²SCAN+U single point, 70 runs (spin-polarised): from 12 s (10 atoms, 6×6×6 k-mesh, light settings) to 38 s (10 atoms, 480 k-points) on 16 vCPUs (AMD EPYC), summing to 21 min.", "r²SCAN+U relaxation, 7 runs (10 atoms, spin-polarised): from 32 s (448 k-points, 2 steps) to 85 s (210 k-points, 15 steps) on 16 vCPUs (AMD EPYC), summing to 5.4 min.", "r²SCAN+U single point with band energies, 2 runs (10 atoms, 448 k-points, spin-polarised): 30 s (bands at 37 k-points) and 63 s (bands at 657 k-points) on 16 vCPUs (AMD EPYC).", "Together these used 8.1 vCPU-hours."]}}